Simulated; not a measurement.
{"formula": "NaIBr4", "space_group": "C2/c", "property": "relaxed structure and formation energy", "method": {"name": "r²SCAN+rVV10", "program": "dft", "known_error": "On layered crystals in our tests, it missed measured formation enthalpies by 0.08 eV per atom and volumes by 1.9% on average. Its competing phases and elements may have used any of our builds. Put on one zero, their energies agreed within 0.13 meV per atom in nine of ten, but about one magnetic run in fifty ended in another state."}, "notes": ["The values with spin–orbit coupling rest on a further run, with no atom moved. All the others leave it out.", "The hull is built from a list of measured and predicted phases of these elements, in the same method. Most of those were relaxed by a learned potential and then loosely by DFT, which in a few left the potential's cell as it was.", "A label such as Br1 counts that element's sites, in the structure's order.", "The formation energy is relative to bcc Na, solid I₂ and solid Br₂.", "Our list of phases has no other structure of this formula, so none was compared.", "The gap of a halide in r²SCAN+rVV10 is typically 25 to 35% too narrow, by our tests.", "With spin–orbit coupling a gap in r²SCAN+rVV10 is usually too narrow, so it needn't be nearer the real one than the gap without."], "caution": "Some of these results are doubtful; see the notes after them.", "structure": {"cell": {"a": 8.027, "b": 14.82, "c": 7.883, "beta": 118.96}, "sites": [["Na", "4e", 0, 0.0607, 0.25], ["I", "4e", 0, 0.5654, 0.25], ["Br", "8f", 0.2383, 0.0685, 0.6841], ["Br", "8f", 0.2499, 0.1915, 0.2119]], "relaxed_in": "r²SCAN+rVV10", "before_relaxation": {"source": "a calculated one from the Open Quantum Materials Database", "space_group": "C2/c", "cell": {"a": 8.113, "b": 17.286, "c": 7.999, "beta": 115.72}, "sites": [["Na", "4e", 0, 0.0543, 0.25], ["I", "4e", 0, 0.5574, 0.25], ["Br", "8f", 0.2388, 0.0567, 0.6686], ["Br", "8f", 0.242, 0.1655, 0.1739]]}}, "values": {"formation_energy_eV_per_atom": -0.609, "energy_above_hull_meV_per_atom": 20, "cohesive_energy_eV_per_atom": 2.03, "band_gap_eV": 1.99, "gap_is_direct": true, "least_direct_gap_eV": 1.99, "density_g_per_cm3": 3.8, "volume_Å3_per_atom": 34.19, "magnetic_order": "none", "formation_energy_with_spin_orbit_eV_per_atom": -0.607, "band_gap_with_spin_orbit_eV": 1.87, "least_direct_gap_with_spin_orbit_eV": 1.9, "dimensions_of_bonding": 2, "is_polar": false, "nearest_neighbours_Å": {"I–Br": 2.65, "Na–Br": 2.91}, "neighbours": {"Na": "6 Br (2 at 2.91, 2 at 2.93 and 2 at 3.01 Å) [NaBr₆ octahedron, angles 83 to 98°]", "I": "4 Br (2 at 2.65 and 2 at 2.75 Å) [IBr₄ square]", "Br1": "1 I at 2.75 Å and 2 Na at 2.93 and 3.01 Å", "Br2": "1 I at 2.65 Å and 1 Na at 2.91 Å"}, "lowest_mixture_of_other_formulas": [{"formula": "IBr3", "space_group": "P-1", "share_of_atoms": 0.667, "formation_energy_eV_per_atom": -0.043, "structure_is_by_analogy": true}, {"formula": "NaBr", "space_group": "Fm-3m", "share_of_atoms": 0.333, "formation_energy_eV_per_atom": -1.8, "structure_is_from": "the Materials Project"}], "energy_above_that_mixture_meV_per_atom": 20}, "notes_on_the_results": {"notes": ["DFT reaches this structure both by itself and after a learned potential has taken the relaxation's first steps. No distortion of lower symmetry was looked for, except any that an order of spins or orbitals brings, so the crystal may be unstable against one.", "The crystal's relaxation moved far from the starting structure.", "Through its 6 Br, Na shares edges with 2 Na and 2 I, and corners with 2 I. Through its 4 Br, I shares edges with 2 Na, and corners with 2 Na.", "The strongest bonds, judged by their lengths, form layers, and the shortest contact between those is Br–Br at 3.64 Å.", "No moments survive from a start with parallel spins.", "The band gap is direct, at a point near k = (0.11, 1, −0.44). The conduction bands are as low at a point near k = (0.05, 1, −0.25), to within 0.01 eV. Here k is in the reciprocal axes of the conventional cell."]}, "run_times": {"relaxation_and_ground_state": ["The learned potential PET-MAD, first guess at the structure, which DFT may not use (12 atoms): 11 s on 4 vCPUs (Intel Xeon).", "r²SCAN+rVV10 single point, 3 runs (12 atoms): from 12 s (20 k-points, spin-polarised) to 26 s (3×3×3 k-mesh, spin-polarised) on 4 vCPUs (Intel Xeon), summing to 52 s.", "r²SCAN+rVV10 relaxation, 4 runs (12 atoms): from 6 s (20 k-points, 5 steps) to 10 s (108 k-points, 2 steps) on 16 vCPUs, summing to 35 s.", "r²SCAN+rVV10 single point with band energies, 3 runs (12 atoms, 3×3×3 k-mesh): from 7 s (bands at 67 k-points) to 12 s (bands at 30 k-points) on 16 vCPUs, summing to 28 s.", "r²SCAN+rVV10+SOC single point with band energies, 2 runs (12 atoms, 20 k-points): 10 s (with a search for the band edges over many further k-points) and 11 s (bands at 13 k-points) on 16 vCPUs (AMD EPYC).", "Together these used 27 vCPU-minutes."]}}